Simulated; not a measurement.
{"formula": "MgSn2O3", "space_group": "Pnma", "property": "Raman spectrum", "method": {"name": "harmonic modes at Γ, from force constants, Born charges and Raman tensors by perturbation theory in r²SCAN, with Placzek's formula for a powder's areas at 532 nm and 300 K, off resonance", "program": "The DFT code, with our own scripts for the modes, their symmetries and their areas", "known_error": "In our tests on 40 insulators, half of 110 measured Raman lines were met within 1.4%, and nine in ten within 7%; the line of largest area was the one that is measured strongest in 8 of 10 crystals (whose spectra we took from memory), and no efficiency was set against a measured one."}, "notes": ["Strongest means of largest area. Widths aren't calculated, and a narrow line may stand taller.", "Only a few kinds of bond are examined in naming a mode's motion, so it may also stretch others.", "The values leave out spin–orbit coupling.", "The remaining notes are on the crystal's structure and ground state.", "The gap in r²SCAN is typically 20 to 30% too narrow, by our tests."], "caution": "Some of these results are doubtful; see the notes after them.", "values": {"lines_allowed_by_symmetry": 36, "strongest_line_cm-1": 84, "strongest_line_percent_of_area": 14, "strongest_line_efficiency_1e-9_per_cm_per_sr": 940, "total_efficiency_1e-9_per_cm_per_sr": 6700, "lines": [{"frequency_cm-1": 56, "symmetry": "Ag", "area_percent_of_strongest": 35, "kinetic_energy_and_motion": "Sn 71%, O 17%"}, {"frequency_cm-1": 63, "symmetry": "B1g", "area_percent_of_strongest": 2, "kinetic_energy_and_motion": "Sn 86%"}, {"frequency_cm-1": 67, "symmetry": "B2g", "area_percent_of_strongest": 8, "kinetic_energy_and_motion": "Sn 76%"}, {"frequency_cm-1": 81, "symmetry": "Ag", "area_percent_of_strongest": 97, "kinetic_energy_and_motion": "Sn 88%"}, {"frequency_cm-1": 84, "symmetry": "B3g", "area_percent_of_strongest": 100, "kinetic_energy_and_motion": "Sn 96%"}, {"frequency_cm-1": 93, "symmetry": "B2g", "area_percent_of_strongest": 29, "kinetic_energy_and_motion": "Sn 82%"}, {"frequency_cm-1": 115, "symmetry": "B2g", "area_percent_of_strongest": 9, "kinetic_energy_and_motion": "Sn 84%"}, {"frequency_cm-1": 116, "symmetry": "Ag", "area_percent_of_strongest": 87, "kinetic_energy_and_motion": "Sn 93%"}, {"frequency_cm-1": 117, "symmetry": "B3g", "area_percent_of_strongest": 21, "kinetic_energy_and_motion": "Sn 97%"}, {"frequency_cm-1": 117, "symmetry": "B1g", "area_percent_of_strongest": 8, "kinetic_energy_and_motion": "Sn 97%"}, {"frequency_cm-1": 176, "symmetry": "B2g", "area_percent_of_strongest": 26, "kinetic_energy_and_motion": "Sn 79%, Mg 16%"}, {"frequency_cm-1": 178, "symmetry": "Ag", "area_percent_of_strongest": 43, "kinetic_energy_and_motion": "Sn 76%, Mg 18%"}, {"frequency_cm-1": 211, "symmetry": "B1g", "area_percent_of_strongest": 11, "kinetic_energy_and_motion": "Mg 44%, O 41%"}, {"frequency_cm-1": 219, "symmetry": "B2g", "area_percent_of_strongest": "<1", "kinetic_energy_and_motion": "O 37%, Mg 37%, Sn 26%; stretches Mg–O"}, {"frequency_cm-1": 230, "symmetry": "Ag", "area_percent_of_strongest": 3, "kinetic_energy_and_motion": "Mg 61%, Sn 21%, O 18%; stretches Mg–O"}, {"frequency_cm-1": 238, "symmetry": "B3g", "area_percent_of_strongest": 21, "kinetic_energy_and_motion": "Mg 61%, O 35%"}, {"frequency_cm-1": 252, "symmetry": "B2g", "area_percent_of_strongest": 3, "kinetic_energy_and_motion": "Mg 47%, O 28%, Sn 25%"}, {"frequency_cm-1": 271, "symmetry": "Ag", "area_percent_of_strongest": 45, "kinetic_energy_and_motion": "O 76%"}, {"frequency_cm-1": 317, "symmetry": "Ag", "area_percent_of_strongest": 27, "kinetic_energy_and_motion": "O 41%, Mg 41%, Sn 17%"}, {"frequency_cm-1": 319, "symmetry": "B3g", "area_percent_of_strongest": 32, "kinetic_energy_and_motion": "O 92%; stretches Sn–O"}, {"frequency_cm-1": 333, "symmetry": "B1g", "area_percent_of_strongest": "<1", "kinetic_energy_and_motion": "O 81%, Mg 18%; stretches Sn–O"}, {"frequency_cm-1": 357, "symmetry": "B2g", "area_percent_of_strongest": "<1", "kinetic_energy_and_motion": "O 90%; stretches Sn–O"}, {"frequency_cm-1": 357, "symmetry": "Ag", "area_percent_of_strongest": 12, "kinetic_energy_and_motion": "O 93%; stretches Sn–O"}, {"frequency_cm-1": 383, "symmetry": "B2g", "area_percent_of_strongest": "<1", "kinetic_energy_and_motion": "O 63%, Mg 29%; stretches Sn–O"}, {"frequency_cm-1": 412, "symmetry": "Ag", "area_percent_of_strongest": 6, "kinetic_energy_and_motion": "O 85%; stretches Sn–O"}, {"frequency_cm-1": 440, "symmetry": "B2g", "area_percent_of_strongest": 1, "kinetic_energy_and_motion": "O 92%; stretches Sn–O"}, {"frequency_cm-1": 448, "symmetry": "Ag", "area_percent_of_strongest": 30, "kinetic_energy_and_motion": "O 81%, Mg 17%; stretches Sn–O and Mg–O"}, {"frequency_cm-1": 453, "symmetry": "B3g", "area_percent_of_strongest": "<1", "kinetic_energy_and_motion": "O 94%; stretches Sn–O"}, {"frequency_cm-1": 453, "symmetry": "B1g", "area_percent_of_strongest": 1, "kinetic_energy_and_motion": "O 94%; stretches Sn–O"}, {"frequency_cm-1": 487, "symmetry": "B2g", "area_percent_of_strongest": 1, "kinetic_energy_and_motion": "O 91%; stretches Sn–O"}, {"frequency_cm-1": 500, "symmetry": "Ag", "area_percent_of_strongest": 33, "kinetic_energy_and_motion": "O 72%, Mg 28%; stretches Mg–O"}, {"frequency_cm-1": 542, "symmetry": "B2g", "area_percent_of_strongest": "<1", "kinetic_energy_and_motion": "O 95%; stretches Sn–O"}, {"frequency_cm-1": 547, "symmetry": "Ag", "area_percent_of_strongest": 22, "kinetic_energy_and_motion": "O 96%; stretches Sn–O"}, {"frequency_cm-1": 566, "symmetry": "B3g", "area_percent_of_strongest": "<1", "kinetic_energy_and_motion": "O 74%, Mg 26%; stretches Mg–O"}, {"frequency_cm-1": 566, "symmetry": "B1g", "area_percent_of_strongest": "<1", "kinetic_energy_and_motion": "O 74%, Mg 26%; stretches Mg–O"}, {"frequency_cm-1": 569, "symmetry": "B2g", "area_percent_of_strongest": "<1", "kinetic_energy_and_motion": "O 66%, Mg 34%; stretches Mg–O"}], "optical_modes_by_where_symmetry_allows_them": {"Raman": "12Ag + 6B1g + 12B2g + 6B3g", "infrared": "11B1u + 5B2u + 11B3u", "neither Raman nor infrared": "6Au"}, "mean_electronic_permittivity": 6.43}, "structure": {"cell": {"a": 6.298, "b": 3.62, "c": 16.485}, "sites": [["Mg", "4c", 0.2205, 0.25, 0.1681], ["Sn", "4c", 0.2677, 0.25, 0.5037], ["Sn", "4c", 0.3571, 0.25, 0.8326], ["O", "4c", 0.0409, 0.25, 0.2675], ["O", "4c", 0.088, 0.25, 0.0513], ["O", "4c", 0.1771, 0.25, 0.6346]], "relaxed_in": "r²SCAN", "starting_structure": "a calculated one from the Open Quantum Materials Database"}, "ground_state": {"method": "r²SCAN", "program": "dft", "energy_above_hull_meV_per_atom": 101, "magnetic_order": "none"}, "notes_on_the_results": {"notes": ["The line at 81 cm⁻¹ is 97% as strong as the strongest, so a small error could make them change places.", "In the vibration at 84 cm⁻¹, with the largest move of an atom taken as 0.1 Å, the first-order changes of length include −0.05 to +0.05 Å for Sn–O (2.09 to 2.23 Å long, and changing most at 2.20).", "For the three strongest lines, the sites with at least 15% of the kinetic energy are: Sn2 (96%) in the B3g line at 84 cm⁻¹; Sn2 (75%) in the Ag line at 81 cm⁻¹; Sn1 (79%) in the Ag line at 116 cm⁻¹. An element's sites are numbered in the structure's order.", "With a least direct gap of only 1.67 eV in r²SCAN, the Raman strengths are rough, and in our test a gap of 1.2 eV gave ZnO the wrong strongest line. They grow fast as a gap narrows, so any error in the gap shows in them, and a laser of 2.33 eV that is near the real gap, or above it, gives other strengths, by resonance.", "A separate calculation of its harmonic spectrum, by frozen waves, found no imaginary mode at its own wavevectors."]}, "run_times": {"this_property": ["r²SCAN DFPT Γ-point phonons, permittivity and Born charges with their ground state (24 atoms, 48 k-points, 231-point k-mesh for the density and further k-points of its own for the field's response): 4.8 min on 16 vCPUs (AMD EPYC).", "r²SCAN DFPT Raman tensors and χ⁽²⁾ with their ground state (24 atoms, 56 k-points, 252-point k-mesh for the density and further k-points of its own for the field's response): 15 min on 16 vCPUs (Intel Xeon).", "Together these used 5.3 vCPU-hours."]}}